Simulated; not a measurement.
{"formula": "Rb2HgI2Cl2", "space_group": "P2_1/m", "property": "orbital make-up of the electronic states", "method": {"name": "r²SCAN+rVV10, with Löwdin's projections of the states", "program": "our DFT code", "known_error": "In our tests on 61 crystals, our DFT code and VASP agreed within 0.05 eV on a centre and 1 point on a share nine times in ten, but another choice of orbitals often changes a share by 10 to 60% of itself, and typically moves a centre by 0.1 eV, or by 0.3 for an early metal's d and 0.7 for a metal's p."}, "notes": ["Our DFT code projects the states on free atoms' orbitals, made orthogonal by Löwdin's method, and our own script averages over energy, so counts and shares are approximate.", "A shell's centre is the mean energy of the middle 80% of its filled states, over all its element's atoms, and its marks are the means around their 10% and 90% points. Its count includes its share of the bonds, so a formally empty shell has one too.", "Energies are from the valence-band top, and states are counted down to −17 eV. A shell may have gaps between its marks, so its centre is a mean and needn't be a level. Weight in a distant band can pull a mark far out, and the centre too.", "The shares of the highest filled and the lowest empty state are means over any states that are degenerate with them. Those within 0.3 eV can differ, since a flatter band nearby can outweigh that state.", "These states are calculated without spin–orbit coupling, which would split Hg 5d, I 5p and Rb 4p.", "The remaining notes are on the crystal's structure and ground state.", "The gap of a halide in r²SCAN+rVV10 is typically 25 to 35% too narrow, by our tests.", "With spin–orbit coupling a gap in r²SCAN+rVV10 is usually too narrow, so it needn't be nearer the real one than the gap without."], "caution": "Some of these results are doubtful; see the notes after them.", "values": {"filled_shells": {"Rb 4p": {"electrons_per_atom": 6.0, "centre_eV": -9.33, "lower_mark_eV": -9.4, "upper_mark_eV": -9.2}, "Hg 5d": {"electrons_per_atom": 10.0, "centre_eV": -5.7, "lower_mark_eV": -6.0, "upper_mark_eV": -4.6}, "I 5p": {"electrons_per_atom": 5.5, "centre_eV": -0.93, "lower_mark_eV": -2.8, "upper_mark_eV": -0.3}, "Cl 3p": {"electrons_per_atom": 5.7, "centre_eV": -1.46, "lower_mark_eV": -3.0, "upper_mark_eV": -0.7}}, "shares_within_0.3_eV_of_the_valence_band_top_percent": {"I 5p": 79, "Cl 3p": 16, "Hg 5d": 4, "the rest": 1}, "shares_within_0.3_eV_of_the_conduction_band_bottom_percent": {"I 5p": 29, "Cl 3p": 10, "the rest": 61}, "shares_of_the_highest_filled_state_percent": {"I 5p": 80, "Cl 3p": 18, "Hg 5d": 2}, "shares_of_the_lowest_empty_state_percent": {"I 5p": 25, "Cl 3p": 8, "Hg 5d": 1, "the rest": 66}}, "structure": {"cell": {"a": 7.698, "b": 7.398, "c": 9.32, "beta": 107.32}, "sites": [["Rb", "2e", 0.1733, 0.25, 0.0379], ["Rb", "2e", 0.1973, 0.25, 0.5556], ["Hg", "2e", 0.7264, 0.25, 0.6785], ["I", "2e", 0.5857, 0.25, 0.3746], ["I", "2e", 0.6072, 0.25, 0.9248], ["Cl", "4f", 0.0177, 0.5005, 0.2605]], "relaxed_in": "r²SCAN+rVV10", "starting_structure": "a calculated one, made by putting other elements into a structure from the Materials Project or the Crystallography Open Database and relaxing it with the learned potential PET-OMat"}, "ground_state": {"method": "r²SCAN+rVV10", "program": "our DFT code", "energy_above_hull_meV_per_atom": 0, "magnetic_order": "none"}, "notes_on_the_results": {"notes": ["The highest energy at which Rb 4p holds most of the states is −9.17 eV, and the next band begins 3.15 eV above that.", "The rest of the states lies in shells that aren't named, such as most elements' outer s, or in no orbital, as between the atoms. At the conduction-band bottom it is so large that the named shells are a poor description. Most metals' empty p shells aren't projected on, so their neighbours' counts and shares take in part of that weight."]}, "run_times": {"this_property": ["Our DFT code, r²SCAN+rVV10 single point with density of states (14 atoms, 48 k-points, 448-point k-mesh for the density of states): 87 s on 16 vCPUs (Intel Xeon)."]}}